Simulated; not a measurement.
{"formula": "Ta3Zn2N", "space_group": "P4_132", "property": "vacancy", "of": {"defect": "Zn vacancy", "charge": 0}, "method": {"name": "r²SCAN supercell, relaxed in a fixed cell", "program": "dft", "known_error": "In 25 pure metals the vacancy's energy was 0.3 eV from the measured one on average and up to 1.1 eV off; no alloy or metallic compound was checked, and of magnetic compounds only two oxides, whose O vacancies were 0.3 and 0.9 eV too high."}, "notes": ["It is in a supercell of 48 atoms that repeats every 9.8 Å.", "In the compound the chemical potential of Zn is at most its element's, and wherever it is lower, the vacancy costs less by as much.", "The values leave out spin–orbit coupling."], "structure": {"cell": {"a": 6.949}, "sites": [["Ta", "12d", 0.125, 0.2068, 0.4568], ["Zn", "8c", 0.0713, 0.0713, 0.0713], ["N", "4a", 0.375, 0.375, 0.375]], "relaxed_in": "r²SCAN", "starting_structure": "a calculated one from the Alexandria database"}, "values": {"formation_energy_with_its_atom_put_in_its_element_eV": 2.97, "the_same_with_no_atom_moved_eV": 3.08, "element_as": "hcp Zn (space group P6_3/mmc)", "change_of_net_moment_muB": 0.0}, "ground_state": {"method": "r²SCAN", "program": "dft", "energy_above_hull_meV_per_atom": 14, "magnetic_order": "none"}, "notes_on_the_results": {"notes": ["Relaxing moves the nearest atoms: 3 Zn by 0.11 Å inwards; 9 Ta by under 0.01 Å.", "A learned potential (PET-OMat) gave DFT its first guess, and found no other low minimum by pushing the atoms around this vacancy."]}, "run_times": {"this_property": ["The learned potential PET-OMat, relaxations of a supercell with a vacancy (47 atoms, 1 defect position): 25 s on 16 vCPUs (AMD EPYC).", "r²SCAN relaxation in a fixed cell, 2 runs (3×3×3 k-mesh): 20 s (48 atoms, 4 steps) and 24 s (47 atoms, 5 steps) on 16 vCPUs (AMD EPYC).", "r²SCAN single point, 5 runs: from 14 s (24 atoms, 432 k-points) to 82 s (47 atoms, 6×6×6 k-mesh) on 16 vCPUs (AMD EPYC), summing to 3.0 min.", "r²SCAN single point (24 atoms, 54 k-points): 16 s on 4 vCPUs (AMD EPYC).", "Together these used 67 vCPU-minutes.", "Its runs, timed or not, include those on the perfect crystal, but not any shared ones behind its element's energy."]}}